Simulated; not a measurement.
{"formula": "K2BeF4", "space_group": "Pnma", "property": "Bader charges", "method": {"name": "r²SCAN, with Bader's analysis of the density", "program": "our DFT code", "known_error": "In our tests on over 100 crystals, our DFT code's and VASP's mean charges of an element differed by 0.01 e in the median, and by about 0.3 e at most, in perchlorates, where our DFT code's match a calculation with all the electrons."}, "notes": ["A Bader charge is not an oxidation state: in a salt it's usually smaller, and in an alloy it also counts how the atoms share the space.", "Our own script averages the atoms' charges, and gives any maximum of the density on a bond between two like atoms of a non-metal or metalloid to those atoms.", "The remaining notes are on the crystal's structure and ground state.", "The gap of a halide in r²SCAN is typically 25 to 35% too narrow, by our tests."], "caution": "The crystal's structure or ground state is in some doubt; see the notes after the results.", "structure": {"cell": {"a": 7.285, "b": 5.614, "c": 9.803}, "sites": [["K", "4c", 0.0143, 0.25, 0.1907], ["K", "4c", 0.3425, 0.25, 0.9076], ["Be", "4c", 0.2657, 0.25, 0.5799], ["F", "4c", 0.1919, 0.25, 0.4308], ["F", "4c", 0.4772, 0.25, 0.5856], ["F", "8d", 0.1893, 0.0252, 0.6517]], "relaxed_in": "r²SCAN", "starting_structure": "a calculated one from the Materials Project"}, "values": {"mean_charges_e": {"K": 0.9, "Be": 1.77, "F": -0.89}, "mean_basin_volumes_Å3": {"K": 18.4, "Be": 1.3, "F": 15.6}}, "ground_state": {"method": "r²SCAN", "program": "our DFT code", "energy_above_hull_meV_per_atom": 0, "magnetic_order": "none"}, "notes_on_the_results": {"notes": ["The remaining notes are on the crystal's structure and ground state.", "The crystal's relaxation began in space group Pna2_1 with 28 atoms in the primitive cell, and ended within 0.03 Å of the higher symmetry of space group Pnma.", "Learned potentials relaxed some other structures of this formula and put them higher, and DFT didn't calculate them, so one may still be lower."]}, "run_times": {"this_property": ["Our DFT code, r²SCAN single point with Bader charges (28 atoms, 96 k-points): 15 s on 16 vCPUs (AMD EPYC)."]}}